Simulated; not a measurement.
{"formula": "MgPd6Te2", "space_group": "P-62m", "property": "Bader charges", "method": {"name": "r²SCAN, with Bader's analysis of the density", "program": "our DFT code", "known_error": "In our tests on over 100 crystals, our DFT code's and VASP's mean charges of an element differed by 0.01 e in the median, and by about 0.3 e at most, in perchlorates, where our DFT code's match a calculation with all the electrons."}, "notes": ["Sites are numbered by element in the order of the structure's list, and are given only where an element's atoms differ by 0.05 e or more.", "A Bader charge is not an oxidation state: in a salt it's usually smaller, and in an alloy it also counts how the atoms share the space.", "Our own script averages the atoms' charges, and gives any maximum of the density on a bond between two like atoms of a non-metal or metalloid to those atoms.", "Electrons between the atoms, as in an electride, count as an atom's unless the density has a maximum there.", "The values leave out spin–orbit coupling."], "values": {"mean_charges_e": {"Mg": 1.58, "Pd": -0.34, "Te": 0.24}, "charges_of_unlike_sites_e": {"Pd1": -0.22, "Pd2": -0.47}, "mean_basin_volumes_Å3": {"Mg": 5.1, "Pd": 18.4, "Te": 19.8}}, "structure": {"cell": {"a": 7.072, "c": 3.584}, "sites": [["Mg", "1a", 0, 0, 0], ["Pd", "3f", 0.3811, 0, 0], ["Pd", "3g", 0.7345, 0, 0.5], ["Te", "2d", "1/3", "2/3", 0.5]], "relaxed_in": "r²SCAN", "starting_structure": "a calculated one from the Alexandria database"}, "ground_state": {"method": "r²SCAN", "program": "our DFT code", "energy_above_hull_meV_per_atom": 103, "magnetic_order": "none"}, "run_times": {"this_property": ["Our DFT code, r²SCAN single point with Bader charges (9 atoms, 686 k-points): 52 s on 4 vCPUs (Intel Xeon)."]}}